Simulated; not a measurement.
{"formula": "Ca4Mn3AlO10", "space_group": "Pm", "property": "magnetic ordering temperature, exchange couplings and magnons", "method": {"name": "r²SCAN linear response, with a classical Monte Carlo", "program": "The DFT code and UppASD 6.0.2"}, "notes": ["These values belong to the calculated collinear order, which may well not be the real one, and another order would have others.", "The spins are turned slightly, with all the electrons free to relax, and the energy is mapped on E = −Σ J e·e over pairs of unit vectors, so a positive J favours parallel spins.", "The response leaves out the U with which the crystal was relaxed.", "The model leaves out anisotropy, which can hold a collinear order against a small gain.", "The Curie–Weiss temperature is much rougher than an ordering temperature, and can have the wrong sign where couplings compete.", "A coupling's neighbours are the number of such pairs that an atom of its first site has, on average.", "With the same couplings, quantum spins S would have mean-field and Curie–Weiss temperatures (S + 1)/S times as large as these classical ones.", "An element's sites are numbered as they come in the structure.", "The remaining notes are on the crystal's structure and ground state.", "In our tests on oxides, the gap in r²SCAN with a U missed measured ones by 0.5 eV on average, and was about as often too wide as too narrow.", "r²SCAN+U can choose the wrong magnetic order, or give one to a crystal that really has none."], "caution": "Some of these results are doubtful; see the notes after them.", "structure": {"cell": {"a": 7.429, "b": 7.506, "c": 7.768, "beta": 92.02}, "sites": [["Ca", "2c", 0, 0.2299, 0], ["Ca", "2c", 0.0445, 0.2369, 0.4438], ["Ca", "2c", 0.5265, 0.2323, 0.5006], ["Ca", "2c", 0.5318, 0.2365, 0.9606], ["Mn", "1a", 0.2897, 0, 0.2351], ["Mn", "1a", 0.284, 0, 0.737], ["Mn", "1a", 0.7662, 0, 0.2352], ["Mn", "1a", 0.7837, 0, 0.7386], ["Mn", "1b", 0.2754, 0.5, 0.1903], ["Mn", "1b", 0.7474, 0.5, 0.241], ["Al", "1b", 0.223, 0.5, 0.7453], ["Al", "1b", 0.8065, 0.5, 0.6832], ["O", "1a", 0.0287, 0, 0.2116], ["O", "1a", 0.0352, 0, 0.7715], ["O", "1a", 0.2668, 0, 0.4836], ["O", "1a", 0.3256, 0, -0.0073], ["O", "1a", 0.5353, 0, 0.7121], ["O", "1a", 0.7457, 0, -0.0083], ["O", "1a", 0.7883, 0, 0.4852], ["O", "1b", 0.0176, 0.5, 0.259], ["O", "1b", 0.028, 0.5, 0.6092], ["O", "1b", 0.1477, 0.5, 0.9548], ["O", "1b", 0.5161, 0.5, 0.1092], ["O", "1b", 0.6671, 0.5, 0.4932], ["O", "2c", 0.3051, 0.2553, 0.2606], ["O", "2c", 0.33, 0.2969, 0.7116], ["O", "2c", 0.7502, 0.2505, 0.2306], ["O", "2c", 0.7729, 0.2979, 0.7889]], "relaxed_in": "r²SCAN+U (U = 1.7 eV on Mn)", "starting_structure": "a calculated one from the Materials Project"}, "values": {"curie_temperature_K": null, "mean_field_temperature_K": null, "curie_weiss_temperature_K": -253, "model_keeps_the_order": false, "magnon_bandwidth_meV": null, "mean_spins_with_what_they_induce_μB": {"Mn1": 3.85, "Mn2": 3.9, "Mn3": 3.76, "Mn4": 3.88, "Mn5": 3.99, "Mn6": 3.92}, "chief_couplings": [{"pair": "Mn5–Mn6", "distance_Å": 3.52, "neighbours": 1, "spins": "parallel", "J_meV": 15.2}, {"pair": "Mn5–Mn6", "distance_Å": 3.96, "neighbours": 1, "spins": "parallel", "J_meV": -10.4}, {"pair": "Mn1–Mn3", "distance_Å": 3.54, "neighbours": 1, "spins": "opposed", "J_meV": -29.2}, {"pair": "Mn1–Mn3", "distance_Å": 3.89, "neighbours": 1, "spins": "opposed", "J_meV": -69.6}, {"pair": "Mn2–Mn4", "distance_Å": 3.71, "neighbours": 1, "spins": "opposed", "J_meV": -17.7}, {"pair": "Mn2–Mn4", "distance_Å": 3.71, "neighbours": 1, "spins": "opposed", "J_meV": -13.2}, {"pair": "Mn3–Mn6", "distance_Å": 3.76, "neighbours": 2, "spins": "opposed", "J_meV": -30.0}, {"pair": "Mn1–Mn5", "distance_Å": 3.77, "neighbours": 2, "spins": "parallel", "J_meV": -3.1}, {"pair": "Mn3–Mn4", "distance_Å": 3.86, "neighbours": 1, "spins": "parallel", "J_meV": 4.8}, {"pair": "Mn3–Mn4", "distance_Å": 3.91, "neighbours": 1, "spins": "parallel", "J_meV": -10.5}]}, "ground_state": {"method": "r²SCAN+U", "program": "dft", "energy_above_hull_meV_per_atom": 68, "magnetic_order": "ferrimagnetic"}, "notes_on_the_results": {"notes": ["In this calculation it is an insulator, with a gap of 0.13 eV. That is judged on a k-mesh, between whose points so narrow a gap may close. The moments on O4 (0.10 μB), O7 (0.10 μB), O10 (0.12 μB), O12 (0.10 μB) and O13 (0.11 μB) count as induced, and not as spins. Induced moments are by Hirshfeld's partitioning.", "All of one atom's couplings add up to: Mn1 +101, Mn2 +29.3, Mn3 +172, Mn4 +36.3, Mn5 −0.23, Mn6 +63.4 meV. In such a sum each counts as positive where it favours this order. The model fades them out between 7 and 14 Å, and each sum is of the faded ones, though the chief couplings are given whole. In the model, parallel spins lie 67 meV per spin above this order, with the structure held.", "Cooled in UppASD, the model ends in a spiral or canted state, 4.1 meV per spin below this order. That gain is 10.9% of the cooled state's energy. In that state the Mn3–Mn4 pairs at 3.91 Å that are parallel in this order have a mean cosine of −0.90, and the Mn5–Mn6 pairs at 3.96 Å that are parallel in this order have a mean cosine of −0.64.", "In a classical Monte Carlo (UppASD) the cooled state orders at 191 K, against 498 K in mean field. Since that state isn't the collinear order that was calculated, neither of its temperatures is given as a value. Couplings from small turns may not hold so far from the calculated order, so they suggest only that turning some spins would lower it. In a ferrimagnet the Curie–Weiss temperature describes only the susceptibility far above the transition, and says little about the transition itself.", "The response is on a k-mesh of 72 points, with a smearing of 0.05 eV. The DFT code warned that this smearing is too wide for a gap on that mesh, so the couplings may be far from those at 0 K.", "For Cr, Mn, Fe and Ni, r²SCAN's couplings are usually too strong (judging by Alaei et al., arXiv:2504.15764). Classical spins order too low, which partly hides that in the temperature.", "The remaining notes are on the crystal's structure and ground state.", "In rougher runs, whose k-points may differ, another magnetic order lies only 1.9 meV per Mn above the one that is given, and has a gap in r²SCAN+U that is about 0.3 eV wider."]}, "run_times": {"this_property": ["r²SCAN single point (36 atoms, 36 k-points, spin-polarised, light settings): 63 s on 16 vCPUs (Intel Xeon).", "r²SCAN single point with exchange couplings (36 atoms, 72 k-points, spin-polarised): 14 min on 16 vCPUs (Intel Xeon).", "UppASD, classical Heisenberg Monte Carlo temperature scan with the model's ground state (6 spins and 480 couplings per cell, supercells of some thousands of spins): 2.3 min on 2 vCPUs (AMD EPYC).", "Together these used 4.0 vCPU-hours."]}}